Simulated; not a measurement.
{"case": "C in place of Si at the interface of SiO₂ on Si(001), graded model", "method": "The results below are calculated by density functional theory, and not measured. Each follows the name of its functional. The learned potential PET-MAD relaxed 280 starting structures. From its lowest, r²SCAN in our DFT code (PAW, 500 eV, Gaussian smearing of 0.1 eV) relaxed 16 to 0.02 eV/Å on a shifted 3×3 k-mesh, and gave the listed sites' values on 6×6. The slab has a dipole correction. Its two ends are held, at the distance that PET-MAD's relaxation or else the clean cell gave, unless r²SCAN's stress across it was over 0.3 GPa and so reset that. HSE06, also in our DFT code, ran on the whole cell at r²SCAN's structures. Its value is its difference from r²SCAN on 3×3, added to r²SCAN's. Taking that on 2×2 instead moves the energies and shifts that are given by up to 0.01 eV. For the lower density, only each region's lowest site, and any undistorted rival of a distorted one, were relaxed again by r²SCAN in a wider cell, with spin where they had it and values on 2×2. The meshes leave a change of under about 0.03 eV between the densities unresolved. A site has spin only where a moment is given. Nothing has spin–orbit coupling.", "check_against_measurements": "This method failed its check against measurements: at Si/SiO₂, r²SCAN missed six segregation energies from silicon's interior by 0.46 eV (root mean square), binding all five donors and acceptors 0.4 to 0.5 eV too weakly, and HSE06 did no better. Four energies that involve the oxide's interior put the dopant 2.5 to 4.6 eV too high there, and five potential steps missed measured changes in the band offset, mostly at unknown densities of dopant, by 1.06 eV, against 0.64 eV for guessing no change. No measurement tested the offsets themselves, which site is lowest, or any interface but SiO₂ on Si and on SiC.", "numerical_checks": "In 13 cases at insulators, r²SCAN single points in VASP came within 0.06 eV of our DFT code's for one segregation energy each and any shift, and a finer k-mesh moved those by up to 0.03 eV. A longer search found one lower site for that energy, of N by 0.18 eV, and a form of Se in Si that only a dense sheet can take.", "limits": "This is one ordered interface at 0 K, with one dopant atom in each cell. It has no steps, dislocations, vacancies, clusters or second phases, which can dominate a real sample, and nothing tests whether so much of the dopant would dissolve.", "interface": "Calculated figures here are r²SCAN's, unless another method is named. The slab has 30 Å of Si(001), at r²SCAN's lattice constant (a = 5.444 Å), under 15 Å of SiO₂. The oxide is one small network of SiO₄ tetrahedra, of about 2.1 g/cm³ on average, which stands in for the glass but repeats with the cell. The middle of its widest cage is about 3.1 Å from the nearest atom. No bond dangles, and hydrogen closes both outer faces. The cell has four Si atoms that bond both to O and to the semiconductor, with which they are counted. They lie over 2.4 Å of height, and of them one has one O neighbour, two have two O neighbours and one has three O neighbours. One O atom bridges two of them. It is from 256 networks that were annealed by switching bonds under a model of springs. Of the denser ones with this bonding, the learned potential PET-MAD picked and annealed four of low energy, and r²SCAN's energies chose among those. A real interface has many local structures, and this is only one. It was relaxed in r²SCAN with its top free, and its outer atoms at both ends are held from then on. Two dozen coolings of 3 ps with PET-MAD, which began at 700 to 1900 K, all returned to it.", "definitions": "The segregation energy is that of the cell with C on the lowest site found at the interface, less that with it on the lowest found in one side's interior, both in place of Si. It is negative where the dopant prefers the interface, which reaches from about 4.2 Å under the boundary to 3.5 Å over it. The boundary is the height at which Si, below, meets SiO₂. The energies in sites count from that lowest site at the interface. Every cell is neutral and has one dopant, so in an interior too the dopants form a sheet. Its carriers can pass to the other side, 1 to 2 nm away, so that reference isn't a bulk crystal's at a set Fermi level. The shift, or potential step, is the rise that the dopant gives to the bands of SiO₂ against those of Si, from the electrostatic potential at each side's deep atoms. C was also tried in place of O or as an interstitial, with DFT only where the potential put that near the lowest. Sites that replace different atoms are compared at the chemical potentials that the crystals Si and SiO₂ set, which is the oxygen-poor limit, with silica or germania in the quartz form.", "dopant_density_in_1e14_per_cm2": 1.69, "segregation_energy_eV": {"from the interior of Si": {"r2SCAN": -0.68, "HSE06": -0.67}, "from the interior of SiO₂": {"r2SCAN": null, "HSE06": null}}, "potential_step_eV": {"r2SCAN": -0.03, "HSE06": -0.03}, "lowest_site_at_the_interface": {"relaxed_in": "r2SCAN", "place": "the second atomic layer of Si", "sort": "in place of Si", "height_over_the_boundary_A": -2.5, "neighbours": "4 Si at 1.96 to 2.05 Å", "replaces_atom": 6}, "partition_energy_eV": {"inside SiO₂ less inside Si": {"r2SCAN": null, "HSE06": null}}, "at_a_lower_density_in_r2SCAN": {"dopant_density_in_1e14_per_cm2": 0.42, "segregation_energy_eV": {"from the interior of Si": -0.7, "from the interior of SiO₂": null}, "potential_step_eV": -0.02, "neighbours_at_the_interface": "4 Si at 1.94 to 2.04 Å"}, "sites": [{"relaxed_in": "r2SCAN", "place": "the interior of Si", "sort": "in place of Si", "height_over_the_boundary_A": -14.7, "neighbours": "4 Si at 2.02 to 2.03 Å", "replaces_atom": 41, "counts_as_the_interface": false, "energy_eV": {"r2SCAN": 0.68, "HSE06": 0.67}}, {"relaxed_in": "r2SCAN", "place": "the sixth atomic layer of Si", "sort": "in place of Si", "height_over_the_boundary_A": -7.9, "neighbours": "4 Si at 2.02 to 2.04 Å", "replaces_atom": 22, "counts_as_the_interface": false, "energy_eV": {"r2SCAN": 0.69}}, {"relaxed_in": "r2SCAN", "place": "the third atomic layer of Si", "sort": "in place of Si", "height_over_the_boundary_A": -4.0, "neighbours": "4 Si at 2.00 to 2.01 Å", "replaces_atom": 9, "counts_as_the_interface": true, "energy_eV": {"r2SCAN": 0.38}, "potential_step_eV": {"r2SCAN": -0.05}}, {"relaxed_in": "r2SCAN", "place": "the second atomic layer of Si", "sort": "in place of Si", "height_over_the_boundary_A": -2.6, "neighbours": "4 Si at 1.99 to 2.04 Å", "replaces_atom": 8, "counts_as_the_interface": true, "energy_eV": {"r2SCAN": 0.23}, "potential_step_eV": {"r2SCAN": 0.07}}, {"relaxed_in": "r2SCAN", "place": "the second atomic layer of Si", "sort": "in place of Si", "height_over_the_boundary_A": -2.6, "neighbours": "4 Si at 1.96 to 2.06 Å", "replaces_atom": 5, "counts_as_the_interface": true, "energy_eV": {"r2SCAN": 0.3}, "potential_step_eV": {"r2SCAN": -0.04}}, {"relaxed_in": "r2SCAN", "place": "the second atomic layer of Si", "sort": "in place of Si", "height_over_the_boundary_A": -2.5, "neighbours": "4 Si at 1.96 to 2.05 Å", "replaces_atom": 6, "counts_as_the_interface": true, "energy_eV": {"r2SCAN": 0.0, "HSE06": 0.0}, "potential_step_eV": {"r2SCAN": -0.03, "HSE06": -0.03}}, {"relaxed_in": "r2SCAN", "place": "the second atomic layer of Si", "sort": "in place of Si", "height_over_the_boundary_A": -2.5, "neighbours": "4 Si at 1.95 to 2.07 Å", "replaces_atom": 7, "counts_as_the_interface": true, "energy_eV": {"r2SCAN": 0.29}, "potential_step_eV": {"r2SCAN": 0.03}}, {"relaxed_in": "r2SCAN", "place": "the first atomic layer of Si", "sort": "in place of Si", "height_over_the_boundary_A": -1.3, "neighbours": "1 O at 1.43 Å and 3 Si at 2.04 to 2.07 Å", "replaces_atom": 100, "counts_as_the_interface": true, "energy_eV": {"r2SCAN": 2.48}, "potential_step_eV": {"r2SCAN": -0.01}}, {"relaxed_in": "r2SCAN", "place": "the interior of SiO₂", "sort": "in place of Si", "height_over_the_boundary_A": 8.1, "neighbours": "4 O at 1.38 to 1.39 Å", "replaces_atom": 116, "counts_as_the_interface": false, "energy_eV": {"r2SCAN": 5.96, "HSE06": 5.55}}, {"relaxed_in": "r2SCAN", "place": "the interior of SiO₂", "sort": "in place of O", "height_over_the_boundary_A": 8.7, "neighbours": "2 Si at 1.81 Å", "replaces_atom": 136, "moment_muB": {"r2SCAN": 2.0}, "counts_as_the_interface": false, "energy_eV": {"r2SCAN": 2.65}}, {"relaxed_in": "r2SCAN", "place": "the interior of SiO₂", "sort": "in place of O", "height_over_the_boundary_A": 9.3, "neighbours": "2 Si at 1.80 Å", "replaces_atom": 147, "moment_muB": {"r2SCAN": 2.0}, "counts_as_the_interface": false, "energy_eV": {"r2SCAN": 2.59}}], "change_in_an_electrons_potential_energy": {"about": "In r²SCAN, with the dopant on that lowest site: the median over the other atoms in slices of 4 Å, against the deep atoms of Si.", "height_over_the_boundary_A": [-29, -26, -22, -17, -13, -10, -7, -2, 2, 6, 10, 14], "eV": [0.0, 0.0, 0.0, 0.0, 0.01, 0.0, 0.03, -0.05, -0.04, -0.02, -0.04, -0.03]}, "why_null": ["For r²SCAN's segregation energy from SiO₂, HSE06's segregation energy from SiO₂, r²SCAN's partition energy, HSE06's partition energy and the lower density's energy from SiO₂: such values for the interior of SiO₂ missed measurements by 2.5 eV or more, so the calculated energies in the oxide are given only in sites."], "structures": {"about": "Cartesian positions in Å, both relaxed in r²SCAN. The doped one has the lowest site at the interface, and began from PET-MAD's relaxed structure. Atoms count from 1.", "cell": [[7.6995, 0.0, 0.0], [0.0, 7.6995, 0.0], [0.0, 0.0, 59.8779]], "boundary_z": 37.13, "held_atoms": [81, 82, 83, 84, 85, 86, 87, 88, 89, 90, 91, 92, 93, 94, 95, 96, 101, 103, 118, 119, 120, 121, 125, 127, 134, 141, 150, 156, 159], "clean": ["Si 2.568 6.388 47.371", "Si 4.030 1.431 51.737", "Si 6.597 5.967 43.542", "Si 6.561 5.600 51.780", "Si 5.787 2.005 34.659", "Si 5.857 5.680 34.618", "Si 1.823 2.038 34.635", "Si 1.973 5.717 34.680", "Si 5.777 3.834 33.173", "Si 5.808 0.004 33.382", "Si 1.896 0.014 33.392", "Si 1.933 3.883 33.189", "Si 3.851 3.862 31.847", "Si 3.850 0.024 32.026", "Si 0.005 7.698 31.972", "Si 0.009 3.863 31.849", "Si 3.856 1.898 30.569", "Si 3.845 5.834 30.579", "Si 0.018 1.902 30.561", "Si 7.693 5.812 30.549", "Si 5.783 1.913 29.209", "Si 5.764 5.813 29.202", "Si 1.937 1.907 29.198", "Si 1.928 5.809 29.204", "Si 5.772 3.861 27.868", "Si 5.777 0.014 27.820", "Si 1.929 0.007 27.816", "Si 1.933 3.859 27.865", "Si 3.853 3.858 26.494", "Si 3.854 0.010 26.463", "Si 0.002 0.010 26.465", "Si 0.002 3.861 26.503", "Si 3.851 1.941 25.117", "Si 3.854 5.776 25.119", "Si 0.001 1.944 25.123", "Si 0.002 5.775 25.122", "Si 5.777 1.939 23.759", "Si 5.778 5.777 23.758", "Si 1.925 1.939 23.759", "Si 1.927 5.778 23.760", "Si 5.777 3.857 22.392", "Si 5.778 0.008 22.403", "Si 1.926 0.008 22.404", "Si 1.927 3.858 22.393", "Si 3.852 3.857 21.034", "Si 3.852 0.007 21.042", "Si 0.002 0.007 21.040", "Si 0.002 3.857 21.033", "Si 3.852 1.929 19.677", "Si 3.851 5.783 19.677", "Si 0.002 1.930 19.676", "Si 0.002 5.783 19.676", "Si 5.776 1.929 18.315", "Si 5.776 5.781 18.315", "Si 1.927 1.929 18.315", "Si 1.927 5.781 18.315", "Si 5.776 3.855 16.956", "Si 5.776 0.005 16.953", "Si 1.927 0.005 16.953", "Si 1.927 3.855 16.956", "Si 3.851 3.854 15.594", "Si 3.851 0.004 15.593", "Si 0.001 0.004 15.593", "Si 0.001 3.854 15.595", "Si 3.851 1.929 14.233", "Si 3.851 5.778 14.233", "Si 0.001 1.929 14.233", "Si 0.001 5.778 14.233", "Si 5.776 1.928 12.872", "Si 5.776 5.777 12.872", "Si 1.926 1.928 12.872", "Si 1.926 5.777 12.872", "Si 5.775 3.852 11.512", "Si 5.775 0.002 11.512", "Si 1.926 0.002 11.512", "Si 1.926 3.852 11.512", "Si 3.850 3.850 10.153", "Si 3.850 0.000 10.153", "Si 0.001 0.000 10.153", "Si 0.001 3.850 10.153", "Si 3.850 1.925 8.796", "Si 3.850 5.775 8.796", "Si 0.000 1.925 8.796", "Si 0.000 5.775 8.796", "Si 5.775 1.925 7.435", "Si 5.775 5.775 7.435", "Si 1.925 1.925 7.435", "Si 1.925 5.775 7.435", "H 5.775 0.771 6.500", "H 5.775 3.079 6.500", "H 5.775 6.929 6.500", "H 5.775 4.621 6.500", "H 1.925 3.079 6.500", "H 1.925 0.771 6.500", "H 1.925 4.621 6.500", "H 1.925 6.929 6.500", "Si 0.177 2.586 46.601", "Si 3.782 2.265 35.870", "Si 1.968 2.787 40.351", "Si 0.054 5.089 35.896", "Si 3.562 6.149 51.914", "Si 5.222 1.011 42.719", "Si 6.892 2.528 52.227", "Si 1.234 5.495 49.870", "Si 0.532 6.769 38.531", "Si 7.414 2.028 38.225", "Si 2.135 0.528 42.471", "Si 7.648 2.681 35.967", "Si 1.035 5.633 41.309", "Si 4.875 1.760 39.806", "Si 5.565 3.366 44.715", "Si 3.322 1.233 48.821", "Si 3.211 3.492 46.707", "Si 3.588 7.570 38.010", "Si 0.654 2.492 49.526", "Si 0.760 7.583 45.197", "Si 3.961 5.340 35.943", "H 6.819 6.610 52.815", "H 3.142 5.327 53.054", "H 0.042 1.942 53.266", "H 2.922 2.355 52.011", "O 1.807 4.256 40.994", "O 3.630 0.902 42.907", "O 3.693 2.490 47.881", "O 3.697 7.689 52.402", "O 5.963 2.483 38.836", "O 7.405 2.079 50.753", "O 7.341 6.458 44.896", "O 5.580 4.763 43.894", "O 7.361 0.404 38.304", "O 3.516 2.643 39.888", "O 1.212 0.543 43.791", "O 2.082 7.198 38.421", "O 7.496 5.895 50.487", "O 1.323 6.080 48.367", "O 2.015 6.887 45.939", "O 6.767 3.418 45.792", "O 3.627 1.186 37.077", "O 0.258 6.149 39.990", "O 1.409 3.886 49.855", "O 2.456 6.091 50.737", "O 4.260 1.256 50.134", "O 0.161 1.038 46.144", "O 1.773 1.347 49.299", "O 3.419 5.029 47.173", "O 0.106 5.670 37.434", "O 1.650 3.222 46.357", "O 7.663 5.383 42.481", "O 4.461 0.262 39.309", "O 5.377 2.005 52.412", "O 2.099 6.760 41.785", "O 1.592 1.641 41.432", "O 5.844 7.239 42.902", "O 5.568 1.587 41.251", "O 5.809 2.067 43.785", "O 6.939 4.140 52.375", "O 3.506 7.542 48.014", "O 4.115 3.218 45.406", "O 4.997 5.633 51.344", "O 0.955 2.624 39.094", "O 4.197 6.286 37.255", "O 3.854 3.791 36.489", "O 7.491 2.657 48.172"], "doped": ["Si 2.558 6.381 47.365", "Si 4.030 1.430 51.735", "Si 6.582 5.958 43.505", "Si 6.561 5.600 51.780", "Si 5.792 1.920 34.789", "C 5.835 5.610 34.715", "Si 1.824 2.162 34.761", "Si 1.980 5.784 34.755", "Si 5.783 4.017 33.494", "Si 5.821 -0.308 33.691", "Si 1.906 0.096 33.544", "Si 1.929 3.963 33.283", "Si 3.909 3.924 32.063", "Si 3.902 -0.006 32.261", "Si -0.032 7.666 32.207", "Si -0.050 3.925 32.057", "Si 3.926 1.913 30.840", "Si 3.849 5.859 30.756", "Si -0.047 1.913 30.831", "Si 7.694 5.837 30.722", "Si 5.785 1.933 29.405", "Si 5.765 5.846 29.385", "Si 1.940 1.919 29.514", "Si 1.931 5.819 29.396", "Si 5.775 3.881 28.072", "Si 5.778 0.042 28.012", "Si 1.931 0.049 28.061", "Si 1.935 3.844 28.108", "Si 3.846 3.862 26.715", "Si 3.842 0.038 26.680", "Si 0.016 0.038 26.684", "Si 0.014 3.866 26.725", "Si 3.849 1.958 25.325", "Si 3.844 5.791 25.349", "Si 0.006 1.961 25.331", "Si 0.016 5.791 25.351", "Si 5.779 1.952 23.972", "Si 5.780 5.790 23.995", "Si 1.926 1.955 23.965", "Si 1.929 5.791 23.974", "Si 5.778 3.876 22.614", "Si 5.779 0.015 22.625", "Si 1.927 0.020 22.616", "Si 1.928 3.874 22.603", "Si 3.855 3.871 21.248", "Si 3.855 0.016 21.257", "Si 0.001 0.016 21.255", "Si 0.000 3.871 21.247", "Si 3.855 1.940 19.892", "Si 3.853 5.794 19.888", "Si 0.000 1.940 19.892", "Si 0.001 5.794 19.886", "Si 5.777 1.938 18.527", "Si 5.777 5.791 18.524", "Si 1.928 1.938 18.531", "Si 1.927 5.790 18.527", "Si 5.776 3.863 17.165", "Si 5.776 0.014 17.162", "Si 1.927 0.014 17.165", "Si 1.927 3.862 17.167", "Si 3.851 3.859 15.803", "Si 3.851 0.011 15.802", "Si 0.002 0.011 15.802", "Si 0.002 3.860 15.804", "Si 3.851 1.935 14.440", "Si 3.851 5.783 14.441", "Si 0.002 1.935 14.440", "Si 0.002 5.783 14.441", "Si 5.776 1.931 13.078", "Si 5.776 5.780 13.079", "Si 1.926 1.931 13.078", "Si 1.926 5.780 13.078", "Si 5.775 3.855 11.717", "Si 5.776 0.005 11.717", "Si 1.926 0.005 11.717", "Si 1.926 3.855 11.716", "Si 3.851 3.851 10.356", "Si 3.851 0.001 10.356", "Si 0.001 0.001 10.356", "Si 0.001 3.851 10.356", "Si 3.850 1.925 8.997", "Si 3.850 5.775 8.997", "Si 0.000 1.925 8.997", "Si 0.000 5.775 8.997", "Si 5.775 1.925 7.636", "Si 5.775 5.775 7.636", "Si 1.925 1.925 7.636", "Si 1.925 5.775 7.636", "H 5.775 0.771 6.701", "H 5.775 3.079 6.701", "H 5.775 6.929 6.701", "H 5.775 4.621 6.701", "H 1.925 3.079 6.701", "H 1.925 0.771 6.701", "H 1.925 4.621 6.701", "H 1.925 6.929 6.701", "Si 0.176 2.557 46.602", "Si 3.820 2.396 35.954", "Si 1.979 2.889 40.415", "Si -0.198 5.220 35.780", "Si 3.562 6.149 51.914", "Si 5.177 0.995 42.736", "Si 6.892 2.528 52.227", "Si 1.234 5.494 49.871", "Si 0.559 6.798 38.410", "Si 7.443 2.151 38.304", "Si 2.086 0.615 42.480", "Si 7.597 2.792 36.041", "Si 1.057 5.703 41.249", "Si 4.847 1.730 39.819", "Si 5.579 3.341 44.707", "Si 3.324 1.224 48.817", "Si 3.212 3.474 46.697", "Si 3.614 7.633 37.903", "Si 0.657 2.490 49.528", "Si 0.740 7.570 45.195", "Si 4.212 5.474 35.800", "H 6.819 6.610 52.815", "H 3.142 5.327 53.054", "H 0.042 1.942 53.266", "H 2.922 2.355 52.011", "O 1.918 4.352 41.084", "O 3.581 0.974 42.926", "O 3.703 2.479 47.874", "O 3.697 7.689 52.402", "O 5.946 2.482 38.883", "O 7.405 2.079 50.753", "O 7.351 6.427 44.854", "O 5.621 4.711 43.849", "O 7.560 0.541 38.431", "O 3.507 2.636 39.943", "O 1.174 0.569 43.804", "O 2.145 6.999 38.124", "O 7.496 5.895 50.487", "O 1.316 6.077 48.367", "O 2.003 6.881 45.932", "O 6.776 3.397 45.788", "O 3.530 1.397 37.215", "O 0.365 6.076 39.836", "O 1.410 3.884 49.858", "O 2.456 6.091 50.737", "O 4.261 1.248 50.132", "O 0.128 1.002 46.164", "O 1.777 1.346 49.299", "O 3.398 5.015 47.164", "O -0.176 5.915 37.271", "O 1.658 3.171 46.344", "O 7.623 5.480 42.369", "O 4.408 0.246 39.279", "O 5.377 2.005 52.412", "O 2.052 6.889 41.718", "O 1.530 1.761 41.487", "O 5.732 7.205 42.949", "O 5.546 1.511 41.254", "O 5.813 2.031 43.792", "O 6.939 4.140 52.375", "O 3.500 7.532 48.008", "O 4.127 3.221 45.398", "O 4.997 5.633 51.344", "O 0.934 2.843 39.174", "O 4.430 6.579 36.987", "O 4.083 3.961 36.446", "O 7.496 2.653 48.172"]}, "run_times": ["r²SCAN relaxation in our DFT code, 29 runs (163 to 164 atoms): 84 to 518 s each on 16 vCPUs (AMD EPYC).", "search of the dopant's sites with the learned potential PET-MAD (163 atoms): 563 s on 16 vCPUs (Intel Xeon).", "r²SCAN single point in our DFT code, 22 runs (2 to 163 atoms): 4 to 328 s each on 16 vCPUs (AMD EPYC, Intel Xeon).", "r²SCAN single point in our DFT code, 6 runs (163 to 652 atoms): 261 to 764 s each on 32 vCPUs (AMD EPYC).", "HSE06 single point in our DFT code, 4 runs (163 atoms): 114 to 165 s each on 32 vCPUs (AMD EPYC).", "HSE06 single point in our DFT code, 4 runs (163 atoms): 100 to 116 s each on 16 vCPUs (AMD EPYC).", "r²SCAN relaxation in our DFT code, 4 runs (652 atoms): 544 to 1,572 s each on 60 vCPUs (Intel Xeon).", "r²SCAN band edges of a bulk crystal in our DFT code, 2 runs (2 atoms): 4 to 5 s each on 16 vCPUs (AMD EPYC).", "HSE06 band edges of a bulk crystal in our DFT code (2 atoms): 6 s on 16 vCPUs (AMD EPYC)."]}